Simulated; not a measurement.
{"formula": "CaAgPO4", "space_group": "Cmcm", "property": "band gap", "method": {"name": "HSE06, without phonons or spin–orbit coupling, but for the values that name the coupling", "program": "dft", "known_error": "In our tests on 80 compounds of Cu or Ag, HSE06 missed the measured gap by 0.35 eV on average, and was usually too narrow."}, "notes": ["HSE06's band edges were sought on its k-mesh, at points where the ground state's bands lie at or near their edges, and where its own levels pointed to a narrower gap. So a place that symmetry doesn't fix is usually taken from those bands, and is only rough.", "Coordinates of k are in the reciprocal axes of the conventional cell."], "values": {"band_gap_eV": 3.79, "gap_type": "indirect", "valence_top_at": "near k = (0.15, 1, 0.5)", "conduction_bottom_at": "Γ", "least_direct_gap_eV": 4.76, "least_direct_gap_at": "Γ", "band_gap_with_spin_orbit_eV": 3.76}, "structure": {"cell": {"a": 5.625, "b": 9.147, "c": 6.992}, "sites": [["Ag", "4c", 0, 0.3144, 0.25], ["Ca", "4a", 0, 0, 0], ["P", "4c", 0, 0.6554, 0.25], ["O", "8f", 0, 0.2467, 0.5721], ["O", "8g", 0.2236, 0.5541, 0.25]], "relaxed_in": "r²SCAN", "starting_structure": "a calculated one, made by putting other elements into a structure from the Materials Project or the Crystallography Open Database and relaxing it with the learned potential PET-OMat"}, "ground_state": {"method": "r²SCAN", "program": "dft", "energy_above_hull_meV_per_atom": 21, "band_gap_eV": 2.54, "magnetic_order": "none"}, "notes_on_the_results": {"notes": ["The gap with spin–orbit coupling is HSE06's, less the 0.03 eV that the coupling takes from the gap in r²SCAN on this structure."]}, "run_times": {"this_property": ["HSE06 single point with band energies (14 atoms, 64 k-points, bands at 2 k-points): 19 s on 16 vCPUs (AMD EPYC).", "r²SCAN+SOC single point with band energies (14 atoms, 60 k-points, with a search for the band edges over many further k-points): 18 s on 16 vCPUs (AMD EPYC).", "Together these used 9.9 vCPU-minutes.", "Of these, the runs added for a study of the band edges with spin–orbit coupling (methods run: r²SCAN+SOC) used 4.8 vCPU-minutes.", "A calculation may also rest on runs that weren't added for it."]}}